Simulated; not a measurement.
{"property": "how strain changes a hop's barrier", "host": "4H-SiC", "formula": "SiC", "defect": "an interstitial Pt", "symbol": "Pt_i", "method": "Plane-wave PAW DFT, in a supercell of 160 sites with one k-point away from Γ, Gaussian smearing of 0.01 eV and no symmetry, at 0 K and without vibrations, dispersion or spin–orbit coupling. The starts are the lowest form and the highest saddle of the lowest path for long-range travel that a search with elastic bands had found in r²SCAN, without strain and with an older build. r²SCAN relaxed the atoms to 0.005 eV/Å without strain, and to 0.01 at each strain of the series. The saddle, to twice those forces, came from a minimum-mode search that tested its curvature and order once but not its ends, and was mostly followed by relaxations across that mode and our own Newton steps along it. HSE06 and PBEsol each moved the atoms again, without strain. Each method has its own lattice and elastic constants, and its cutoff's middle is 570 eV in r²SCAN, 390 eV in HSE06 and 390 eV in PBEsol. Each relaxed cell was searched for lower electronic states. A strained one starts from the unstrained structure and magnetic order, so another form may come lower under strain. Dipoles come from the stress less the perfect supercell's, averaged over the defect's own symmetry. Charged formation energies have Kumagai and Oba's correction, with r²SCAN's static permittivity and its slope in the strain. Their dipoles take the band edge's own slope, in place of the program's estimated offset. A barrier is a plain difference of energies.", "known_error": "This kind missed its check against measurements. The main methods missed five measured migration volumes, all small, by 93% of their mean size on average. Only one was in a host with a gap, germanium, where r²SCAN has the right sign but over twice the size. No saddle's anisotropy was checked. A migration volume can depend on the supercell's size, mostly in oxides and Ge. In r²SCAN a larger supercell changed 13 of 77 migration volumes by over 10% and 0.5 Å³, with a median of 19% among those. Ten of them were among the 32 in oxides, and two among the five in Ge.", "definitions": "Strain and stress are positive in tension. The conventional cell's a lies along x and its b in the plane of x and y, and tensors are listed as xx, yy, zz, yz, xz and xy. The elastic dipole is minus the formation energy's slope in the strain, with the atoms' chemical potentials fixed. The relaxation volume is that energy's slope in the pressure, where 1 Å³ is 6.24 meV/GPa. It's the crystal's change of volume at a fixed number of sites. An atom's listed neighbours are only its nearest, and may leave out bonds that are over about a tenth longer. A charged defect's values depend on where its electrons go, and have the Fermi level tied to the valence band's top unless they name the conduction band. Where a strain splits either edge, dipoles and slopes take its mean. The barrier is the saddle's energy over the lowest form's, which needn't lie beside it, and leaves out the defect's formation. The migration dipole is the saddle's less the mean over the lowest form's orientations, and a positive migration volume means that pressure raises the barrier. Under biaxial strain the crystal is a film on the named plane with a free face, and under uniaxial stress a bar along the named direction with free sides, both by linear elasticity. Slopes are for the printed orientation under each equivalent plane or direction. The series takes at each sign the one that lowers the energy most, as if the defect could turn, and does so for the form and the saddle separately, so it gives the easiest copy of this hop, which needn't be enough for long-range travel. The barrier's slopes hold only while a strain splits the lowest form's orientations by less than kT.", "notes": ["In its lowest form the added Pt has taken a site of C, and the lattice nearby has made room for the C that it ousted.", "Another saddle on the path lay within 0.15 eV of this one, and could become the highest under strain.", "This charge needn't be the stable one at a given Fermi level.", "Without strain, one such path runs only within one plane, or any equivalent one, and the search found none as low that spreads further."], "host_crystal": {"space_group": "P6_3mc", "a_b_c_Å": {"r²SCAN": [3.078, 3.078, 10.077], "HSE06": [3.073, 3.073, 10.056], "PBEsol": [3.078, 3.078, 10.075]}, "volume_per_atom_Å3": {"r²SCAN": 10.33, "HSE06": 10.28, "PBEsol": 10.33}, "bulk_modulus_GPa": {"r²SCAN": 227, "HSE06": 233, "PBEsol": 222}, "elastic_constants_in_r²SCAN_GPa": {"C11": 525, "C12": 108, "C13": 51, "C33": 573, "C44": 172, "C66": 208}, "band_gap_eV": {"r²SCAN": 2.61, "HSE06": 3.15, "PBEsol": 2.12}, "gap_under_pressure_meV_per_GPa": {"r²SCAN": 2.3, "HSE06": 2.4, "PBEsol": 1.1}}, "lowest_form": {"charge": 2, "net_spin_μB": 0, "structure_in_r²SCAN": {"point_group_within_0.1_Å": "m", "in_words": "One Pt has 1 C at 2.15 Å and 4 Si at 2.25 to 2.27 Å, and lies 0.33 Å from a site of C, which in the perfect crystal has 4 neighbours at a mean 1.89 Å. One C has 1 C at 1.36 Å and 3 Si at 1.80 to 1.87 Å, and lies 0.62 Å from a site of C, which in the perfect crystal has 4 neighbours at a mean 1.89 Å. One C has 1 C at 1.36 Å, 1 Si at 1.78 Å and 1 Si at 2.05 Å, and lies 0.80 Å from a site of C, which in the perfect crystal has 4 neighbours at a mean 1.89 Å. The host's other largest moves are Si by 0.73 Å and Si by 0.36 Å.", "nearest_atoms_Å": ["Pt 0.82 0.48 -1.45", "C -0.99 -0.57 0.89", "C 0.16 0.09 0.56", "Si 1.39 0.80 1.63", "Si -1.08 -0.62 -0.90", "Si -2.20 0.64 1.65", "Si -0.54 -2.22 1.65", "Si 1.12 2.64 -0.88", "Si 1.14 0.66 -3.67", "Si 2.84 -0.35 -0.88"]}, "Bader_charges_and_volumes_in_r²SCAN": "Pt -1.81 e and 22.4 Å³; C -1.84 e and 11.9 Å³; C -1.02 e and 10.2 Å³; the perfect host's C -2.89 e and 16.5 Å³; the perfect host's Si +2.89 e and 4.2 Å³", "elastic_dipole_eV": {"r²SCAN": [43.8, 34.7, 23.1, 0.1, 0.2, 7.9], "HSE06": [43.0, 34.1, 23.0, 0.0, 0.1, 7.7], "PBEsol": [41.3, 33.2, 22.0, 0.2, 0.3, 7.0]}, "relaxation_volume_Å3": {"r²SCAN": 23.9, "HSE06": 22.9, "PBEsol": 23.2}, "relaxation_volume_with_the_Fermi_level_at_the_conduction_band_Å3": {"r²SCAN": 24.6, "HSE06": 23.7, "PBEsol": 23.5}}, "saddle": {"charge": 2, "net_spin_μB": 0, "structure_in_r²SCAN": {"point_group_within_0.1_Å": "m", "in_words": "One Pt lies between the sites, with 2 C at 1.98 to 2.06 Å, 4 Si at 2.18 to 2.35 Å and 2 C at 2.37 Å. One C has 3 Si at 1.80 to 1.95 Å and 1 Pt at 1.98 Å, and lies 0.52 Å from a site of C, which in the perfect crystal has 4 neighbours at a mean 1.89 Å. The host's other largest moves are Si by 0.65 Å, Si by 0.60 Å and C by 0.45 Å.", "nearest_atoms_Å": ["C -0.35 -0.20 -0.90", "Pt 0.35 0.20 0.90", "Si -0.02 -0.01 -2.66", "Si -1.66 0.95 -0.05", "Si 0.00 -1.92 -0.05", "C 1.94 1.12 1.84", "Si 2.08 1.20 0.01", "Si -0.44 -0.25 2.92", "C -0.03 -1.86 1.99", "C -1.63 0.90 1.99"]}, "Bader_charges_and_volumes_in_r²SCAN": "Pt -0.91 e and 18.1 Å³; C -1.96 e and 13.3 Å³", "elastic_dipole_eV": {"r²SCAN": [40.3, 31.3, 29.1, -1.3, -2.3, 7.9], "HSE06": [38.7, 30.6, 29.6, -1.1, -1.9, 7.1], "PBEsol": [37.9, 30.2, 27.7, -1.2, -2.1, 6.7]}, "relaxation_volume_Å3": {"r²SCAN": 23.7, "HSE06": 22.7, "PBEsol": 23.0}, "relaxation_volume_with_the_Fermi_level_at_the_conduction_band_Å3": {"r²SCAN": 24.4, "HSE06": 23.5, "PBEsol": 23.4}}, "hop": {"largest_moves_between_its_ends": "C by (-0.5, 0.8, 0.0) Å", "barrier_eV": {"r²SCAN": 2.0, "HSE06": 2.03, "PBEsol": 1.79}, "migration_dipole_eV": {"r²SCAN": [1.1, -8.0, 6.1, -1.3, -2.3, 7.9], "HSE06": [0.2, -8.0, 6.7, -1.1, -1.9, 7.1], "PBEsol": [0.7, -7.1, 5.7, -1.2, -2.1, 6.7]}, "migration_volume_Å3": {"r²SCAN": -0.2, "HSE06": -0.2, "PBEsol": -0.1}, "slopes_of_the_barrier": {"meV_per_%_of_biaxial_strain": {"(0 0 1)": {"r²SCAN": 80, "HSE06": 90, "PBEsol": 76}}, "meV_per_%_of_strain_under_uniaxial_stress": {"[1 0 0], [1 1 0]": {"r²SCAN": -22, "HSE06": -14, "PBEsol": -17}, "[0 1 0]": {"r²SCAN": 141, "HSE06": 135, "PBEsol": 124}}}, "classical_rates_with_an_assumed_prefactor_of_1e13_per_s": {"at_400_°C": {"log10_of_hops_per_s": {"r²SCAN": -2.0, "HSE06": -2.2, "PBEsol": -0.4}, "factor_at_1_GPa_of_pressure": {"r²SCAN": 1.0, "HSE06": 1.0, "PBEsol": 1.0}, "range_of_the_methods_in_decades": 1.7}, "at_1000_°C": {"log10_of_hops_per_s": {"r²SCAN": 5.1, "HSE06": 5.0, "PBEsol": 5.9}, "factor_at_1_GPa_of_pressure": {"r²SCAN": 1.0, "HSE06": 1.0, "PBEsol": 1.0}, "range_of_the_methods_in_decades": 0.9}}}, "agreement_of_the_methods": "Each of the defect's volumes and slopes has 3 methods. Of the 7 that aren't close to zero, they agree on every sign, and their range is a median 4% of the largest size.", "series_in_r²SCAN": {"hydrostatic_pressure": {"volume_change_%": [-1.5, 0.0, 1.5], "pressure_GPa": [3.51, 0.0, -3.3], "lowest_form": {"mean_distance_from_Pt_to_its_1_nearest_C_Å": [2.14, 2.149, 2.159]}, "saddle": {"mean_distance_from_Pt_to_its_2_nearest_C_Å": [2.012, 2.019, 2.026]}, "barrier_eV": [1.996, 1.999, 2.003]}, "biaxial_strain_on_(0 0 1)": {"strain_%": [-2.0, -1.0, 0.0, 1.0, 2.0], "stress_GPa": [-13.58, -6.51, 0.0, 5.98, 11.45], "volume_change_per_unit_strain": 1.82, "lowest_form": {"mean_distance_from_Pt_to_its_1_nearest_C_Å": [2.138, 2.144, 2.149, 2.153, 2.156]}, "saddle": {"mean_distance_from_Pt_to_its_2_nearest_C_Å": [2.012, 2.015, 2.019, 2.022, 2.026]}, "barrier_eV": [1.8, 1.909, 1.999, 2.068, 2.114]}, "uniaxial_stress_along_[1 0 0]_unless_another_is_named": {"strain_%": [-1.0, 0.0, 1.0], "stress_GPa": [-5.12, 0.0, 4.86], "volume_change_per_unit_strain": 0.73, "lowest_form": {"direction": ["[0 1 0]", null, "[1 0 0]"], "mean_distance_from_Pt_to_its_1_nearest_C_Å": [2.148, 2.149, 2.152]}, "saddle": {"direction": ["[0 1 0]", null, "[1 0 0]"], "mean_distance_from_Pt_to_its_2_nearest_C_Å": [2.019, 2.019, 2.021]}, "barrier_eV": [1.971, 1.999, 2.028]}}, "run_times": ["r²SCAN relaxation and search for lower states of the perfect supercell, in the DFT code (160 atoms): 89 s on 8 vCPUs (AMD EPYC).", "r²SCAN relaxation and search for lower states, in the DFT code (161 atoms): 559 s on 8 vCPUs (Intel Xeon).", "r²SCAN relaxations and searches for lower states under strain of the perfect supercell, in the DFT code, 4 runs (160 atoms): 114 to 222 s each on 8 vCPUs (AMD EPYC).", "r²SCAN relaxations and searches for lower states under strain, in the DFT code (161 atoms): 2,061 s on 8 vCPUs (AMD EPYC 9755).", "r²SCAN saddle search and search for lower states, in the DFT code (161 atoms): 1,942 s on 8 vCPUs (Intel Xeon).", "r²SCAN saddle searches and searches for lower states under strain, in the DFT code (161 atoms): 2,341 s on 8 vCPUs (AMD EPYC 9755).", "HSE06 relaxation and search for lower states of the perfect supercell, in the DFT code (160 atoms): 23 s on one H100.", "HSE06 relaxation and search for lower states, in the DFT code (161 atoms): 949 s on 8 vCPUs (Intel Xeon).", "HSE06 saddle search and search for lower states, in the DFT code (161 atoms): 1,659 s on 8 vCPUs (Intel Xeon).", "PBEsol relaxation and search for lower states of the perfect supercell, in the DFT code (160 atoms): 33 s on 8 vCPUs (AMD EPYC).", "PBEsol relaxation and search for lower states, in the DFT code (161 atoms): 74 s on 8 vCPUs (Intel Xeon).", "PBEsol saddle search and search for lower states, in the DFT code (161 atoms): 72 s on 8 vCPUs (Intel Xeon)."]}